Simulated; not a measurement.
{"property": "capture of carriers at a defect's level", "host": "wurtzite GaN", "formula": "GaN", "space_group": "P6_3mc", "defect": "Fe on a site of Ga next to an interstitial Ga", "symbol": "Fe_Ga–Ga_i", "level": "(+2/+1)", "series": ["Capture at the levels of Fe_Ga–Ga_i in wurtzite GaN", "Capture at the (+2/+1) level of Fe_Ga in wurtzite GaN, alone and with a neighbouring defect", "Capture at the (+2/+1) level of Ga_i in wurtzite GaN, alone and with a neighbouring defect"], "method": "Every value is calculated by DFT, and not measured, in our plane-wave PAW DFT code. Each is under its method's name: the screened hybrid HSE06; DD-r²SCAN, which is r²SCAN with a share of 1/ε∞ = 0.184 of unscreened exact exchange; the middle-range hybrid HISS; or plain r²SCAN, whose gap is too narrow. The cell has 156 sites, on r²SCAN's lattice, with one mean-value k-point and smooth cutoffs centred on 480 eV (HSE06 and HISS) and 510 eV (DD-r²SCAN and r²SCAN). Each charge's start came from a search of many sites, shapes and spins in r²SCAN and HSE06, on an earlier build. HSE06 relaxed those starts. To find two states that a downhill path joins, one charge's structure is then given the other charge and relaxed. Each method relaxed both states at those spins, and followed each along the line through the minima, with closed shells kept unpolarised. Lower electronic states were searched for at both minima's structures, and not at the other points. The points take a looser SCF tolerance than the default, which moved a test's energy by under 0.2 meV. Where the carrier leaves its orbital on the defect, the difference of the two curves is extended as a straight line. Levels have Kumagai and Oba's correction (Phys. Rev. B 89, 195205), and count from that method's own band edges. The ions beyond the cell are added, as a second vibration that a point charge displaces, to the relaxation energies, Huang–Rhys factors, light, barriers and cross-sections. Cross-sections follow Alkauskas, Yan and Van de Walle (Phys. Rev. B 90, 075202), on each method's anharmonic curves. All take HSE06's electron–phonon coupling with the bands within 26 meV of the edge, uncorrected for the cell's charge, and a point charge's Sommerfeld factor at HSE06's harmonic mean mass. That analysis is by our own code. There is no spin–orbit coupling, dispersion term, vibrational entropy or narrowing of the gap by vibrations.", "lab_check": {"result": "This kind missed most of the marks that were set before it was compared with measurements. Only its levels passed. The figures are HSE06's, mostly for Si, Ge and GaN, and no gate oxide or silicon nitride was checked.", "levels": "Passed in HSE06 and DD-r²SCAN, and missed in the other two. 55 of 57 were found, and missed by 0.13 eV on average (10% of the gap), and by up to 0.67. DD-r²SCAN's missed by 0.13, HISS's by 0.18 and r²SCAN's by 0.28. Differences within a host missed by 0.14 eV, which is 90% of their mean size, though those over 0.2 eV had the right sign in 93% of pairs. The only three in oxides (Ga₂O₃ and ZnO) were all about 0.4 eV too shallow (34 to 71% of their depth). HSE06's gaps of GaN and AlN are 8% too narrow, and the other hybrids' 5 to 16% too wide. Oxides' gaps may be further off.", "relaxation_energies": "Missed. 20 were too large by 0.17 eV on average (53% of the measured mean), as an offset and not a factor, and the other hybrids' were larger still. In GaN about 0.07 eV of that comes from how the measured ones are defined. Changes within a host were good to 28%, and those over 0.1 eV had the right sign in 96% of pairs. Ten phonon energies were 37% too low, largely as they leave out the ions beyond the cell.", "light": "Missed. All 16 energies were too low, by 0.45 eV on average (17%; DD-r²SCAN's missed by 12% and HISS's by 11%) and by up to 1.3 in ZnO, though changes over 0.2 eV within a host all had the right sign. Ten widths in GaN were within 11% on average, but their order was unreliable.", "cross_sections": "Missed badly. 30 of 44 got a value. The 16 that release under three times their relaxation energy were off by a median factor of 10, and by up to 10⁵. The other 14 were off by a median factor of about 6,000, and by up to 10¹⁰ or more, nearly all too low, as were all 7 at attractive centres.", "barriers": "Missed. The cross-sections' own had a value for only 11, which missed by 0.02 eV on average, or as much as their size. Of the 16 classical barriers on the curves, 8 were under 0.1 eV, and the rest were 0.12 to 2.3 eV. So a high barrier or a small cross-section here doesn't show that the real capture is slow."}, "known_error": "A random sample, of 69 levels of 25 defects, was repeated in HSE06 in a cell about twice as large, at one k-point. In gaps over 2 eV the levels moved by 0.3% of the gap on average, the relaxation energies by 1.5% of their mean and the barriers by 5% of theirs. In narrower gaps those were 1.3%, 7% and 27%, the last mostly in a few cases. Cross-sections typically moved under twofold, but at worst by over 10⁵ (in Ge). By the later, fuller set of those repeats, about one in nine distances between the minima, and one in seven Huang–Rhys factors, moved by 10% or more. Searching 26 crossings in all coordinates changed their barriers by about 20% of their mean, and lowered 5 by over 0.1 eV. In a small cell, VASP's HSE06 repeated 172 sums of the two relaxation energies to 0.3% of their mean in the wider gaps, and to 0.5% in the narrower. In one more it ended in another electronic state, and was 55% higher. A barrier that rests on an extended curve is rough. Searching 61 defects again, with three times the random moves, found a lower state at 7 of their 183 stable charges (4%).", "definitions": "Q is the mass-weighted distance along the straight line from the higher charge's minimum (x = 0) to the lower's (x = 1). A charge's relaxation energy is its energy at the other's structure above its own minimum. Its phonon energy is from the cell's curvature along Q about that minimum, and its Huang–Rhys factor counts the phonons in its relaxation. A barrier on the curves is the least classical energy at which the two states meet, with the carrier at its band's edge. Tunnelling or a crossing off the line can make a real activation energy far lower, and a repulsive centre's field adds to it. Marcus's is (released − λ)²/4λ, for the mean relaxation energy λ, where the two are within twofold. A capture is inverted if it releases more than the final charge's relaxation energy. Light's energies are vertical ones, between the level and that band's edge. They're given where they lie in the gap and both charges keep the carrier on the defect, and don't show that it glows. A width is at half height, for a Gaussian. It takes one vibration along the line for all those in the cell, and so is narrower than they would give wherever soft and stiff ones both take part. A cross-section is for direct capture by many phonons alone, into one final structure, and is the coefficient over √(3kT/m), with the density-of-states mass. It leaves out capture through excited or hydrogen-like states, other vibrations, Auger capture and light, so a real one can be far larger. The carrier is taken to be in its band, though many oxides trap holes by themselves. A host's atom between the sites, with an empty site beside it, has sometimes just swung aside by about 1 Å, with its bonds whole. A small v is a vacancy.", "notes_with_values_in_HSE06_unless_they_name_another_method": ["Some of these results are doubtful; see the notes after them."], "band_gap_eV": {"HSE06": 3.21, "DD-r²SCAN": 3.69, "HISS": 4.06, "r²SCAN": 2.36}, "level_above_valence_band_eV": {"HSE06": 1.8, "DD-r²SCAN": 2.02, "HISS": 2.12, "r²SCAN": 1.2}, "distance_between_the_minima_u½Å": {"HSE06": 2.85, "DD-r²SCAN": 3.01, "HISS": 2.56, "r²SCAN": 3.64}, "longest_move_of_an_atom_Å": {"HSE06": 0.29, "DD-r²SCAN": 0.31, "HISS": 0.25, "r²SCAN": 0.38}, "part_of_each_relaxation_energy_from_ions_beyond_the_cell_eV": 0.14, "states": [{"charge": 2, "net_spin_μB": 4, "structure_in_HSE06": "One Fe lies between the sites, with 3 N at 1.95 Å and 6 Ga at 2.45 Å.", "relaxation_energy_eV": {"HSE06": 0.63, "DD-r²SCAN": 0.64, "HISS": 0.67, "r²SCAN": 0.65}, "phonon_energy_meV": {"HSE06": 25, "DD-r²SCAN": 24, "HISS": 28, "r²SCAN": 21}, "Huang_Rhys_factor": {"HSE06": 21.0, "DD-r²SCAN": 22.0, "HISS": 20.0, "r²SCAN": 25.0}}, {"charge": 1, "net_spin_μB": 3, "structure_in_HSE06": "One Fe lies between the sites, with 6 N at 2.11 to 2.48 Å and 6 Ga at 2.28 to 2.53 Å. Only an atom's twelve nearest neighbours are counted, and others may be as near as the last.", "relaxation_energy_eV": {"HSE06": 0.86, "DD-r²SCAN": 0.93, "HISS": 0.89, "r²SCAN": 0.75}, "phonon_energy_meV": {"HSE06": 28, "DD-r²SCAN": 28, "HISS": 31, "r²SCAN": 24}, "Huang_Rhys_factor": {"HSE06": 27.0, "DD-r²SCAN": 29.0, "HISS": 25.0, "r²SCAN": 26.0}}], "electron_capture": {"reaction": "Fe_Ga–Ga_i(+2) + e⁻ → Fe_Ga–Ga_i(+1)", "centre": "attractive", "energy_released_eV": {"HSE06": 1.42, "DD-r²SCAN": 1.67, "HISS": 1.94, "r²SCAN": 1.16}, "barrier_rests_on_an_extended_curve_in": "DD-r²SCAN, HISS and r²SCAN", "barrier_on_the_curves_eV": {"DD-r²SCAN": "0.1 to 0.5, by where the extension begins", "HISS": "0.3 to 0.7, by where the extension begins", "r²SCAN": 0.08}, "Marcus's_barrier_eV": {"HSE06": 0.15, "DD-r²SCAN": 0.25, "HISS": 0.43, "r²SCAN": 0.08}, "emitted_light_eV": {"HSE06": 0.56, "DD-r²SCAN": 0.74, "HISS": 1.05, "r²SCAN": 0.41}, "its_width_at_0_K_eV": {"HSE06": 0.35}, "absorbed_light_that_frees_the_carrier_eV": {"HSE06": 2.04, "DD-r²SCAN": 2.31, "HISS": 2.61, "r²SCAN": 1.81}, "no_cross_section": "No usable electron–phonon coupling was obtained."}, "hole_capture": {"reaction": "Fe_Ga–Ga_i(+1) + h⁺ → Fe_Ga–Ga_i(+2)", "centre": "repulsive", "energy_released_eV": {"HSE06": 1.8, "DD-r²SCAN": 2.02, "HISS": 2.12, "r²SCAN": 1.2}, "barrier_rests_on_an_extended_curve_in": "HSE06", "Marcus's_barrier_eV": {"HSE06": 0.38, "DD-r²SCAN": 0.48, "HISS": 0.58, "r²SCAN": 0.09}, "emitted_light_eV": {"HSE06": 1.17, "DD-r²SCAN": 1.38, "HISS": 1.45, "r²SCAN": 0.55}, "its_width_at_0_K_eV": {"DD-r²SCAN": 0.34, "HISS": 0.36, "r²SCAN": 0.31}, "absorbed_light_that_frees_the_carrier_eV": {"HSE06": 2.65, "DD-r²SCAN": 2.95, "HISS": 3.01, "r²SCAN": 1.95}, "no_cross_section": "No usable electron–phonon coupling was obtained."}, "agreement_between_methods": {"the_level_lies": {"in the gap's upper half": "HSE06, DD-r²SCAN, HISS and r²SCAN"}, "the_lower_barrier_on_the_curves_is": {"the electron's": "HSE06 and r²SCAN"}, "the_electron's_capture_is": {"inverted": "HSE06, DD-r²SCAN, HISS and r²SCAN"}, "the_hole's_capture_is": {"inverted": "HSE06, DD-r²SCAN, HISS and r²SCAN"}, "range_of_λ_among_the_hybrids_as_percent_of_its_mean": 6}, "atoms_in_HSE06": {"orbital_that_takes_the_carrier": "By Löwdin's projections at x = 0.5 and one k-point, which can make like atoms differ, it has 79% on Fe1 (mostly d), and 0% on the half of the atoms that is furthest from the defect.", "bonds_and_near_distances_that_change_most_Å_from_+2_to_+1": ["N4–Fe1 2.663 → 2.471", "N6–Fe1 2.665 → 2.474", "N5–Fe1 2.663 → 2.475", "Ga3–Fe1 2.448 → 2.286", "Ga2–Fe1 2.448 → 2.286", "Ga1–Fe1 2.446 → 2.285"], "columns": "atom | place at x = 0, in Å from the defect's middle | move to x = 1, in Å | moments at x = 0 and 1, in μB | Bader charges likewise", "nearest_atoms": ["Fe1 | 0.00 0.00 0.00 | 0.00 0.00 -0.28 | 3.24 2.66 | 1.05 0.67", "N1 | 0.00 -1.84 0.64 | 0.00 -0.03 0.05 | 0.14 0.03 | -1.66 -1.69", "N2 | -1.60 0.92 0.64 | -0.02 0.01 0.05 | 0.14 0.03 | -1.66 -1.69", "N3 | 1.60 0.92 0.64 | 0.02 0.01 0.05 | 0.14 0.03 | -1.66 -1.69", "Ga1 | -1.70 0.98 -1.46 | -0.03 0.01 0.06 | 0.02 0.01 | 1.64 1.61", "Ga2 | 0.00 -1.97 -1.46 | 0.00 -0.03 0.06 | 0.02 0.01 | 1.64 1.61", "Ga3 | 1.71 0.98 -1.46 | 0.03 0.01 0.06 | 0.02 0.01 | 1.64 1.61", "Ga4 | 1.73 -1.00 1.42 | -0.07 0.04 -0.06 | 0.01 0.01 | 1.64 1.66", "Ga5 | -1.73 -1.00 1.42 | 0.07 0.04 -0.06 | 0.01 0.01 | 1.64 1.66", "Ga6 | 0.00 2.00 1.42 | 0.00 -0.08 -0.06 | 0.01 0.01 | 1.64 1.66", "N4 | 0.00 1.84 -1.93 | 0.00 0.01 0.00 | 0.03 0.03 | -1.67 -1.67", "N5 | -1.59 -0.92 -1.93 | -0.01 -0.01 0.00 | 0.03 0.03 | -1.67 -1.67", "N6 | 1.59 -0.92 -1.93 | 0.01 -0.01 0.00 | 0.03 0.03 | -1.67 -1.67"]}, "curves_in_HSE06": {"columns": "x | Q in u½Å | the cell's energy in eV above its own minimum, of Fe_Ga–Ga_i(+2) | of Fe_Ga–Ga_i(+1). Brackets mark a point that the curve leaves out, as one charge's electrons are changing their state there or before it, and a dash one that wasn't obtained.", "points": ["-2.12 | -6.04 | 2.562 | (4.166)", "-1.53 | -4.35 | 1.384 | (2.887)", "-1.00 | -2.84 | 0.599 | 1.945", "-0.49 | -1.38 | 0.142 | 1.229", "0.00 | 0.00 | 0.000 | 0.713", "0.25 | 0.71 | 0.037 | 0.423", "0.50 | 1.42 | 0.147 | 0.191", "0.75 | 2.13 | (0.295) | 0.048", "1.00 | 2.85 | (0.482) | 0.000", "1.43 | 4.06 | (0.992) | 0.139", "1.89 | 5.38 | (1.782) | 0.586", "2.40 | 6.82 | (2.849) | 1.369", "2.98 | 8.49 | (4.227) | 2.553"]}, "host_crystal": {"primitive_cell_Å": ["3.1839 0.0000 0.0000", "-1.5920 2.7574 0.0000", "0.0000 0.0000 5.1846"], "supercell_matrix": [[3, -1, 1], [-2, -3, 2], [1, -2, -2]], "nearest_image_Å": 12.6, "means_over_directions_in_r²SCAN": {"optical_permittivity": 5.43, "static_permittivity": 9.95, "mean_longitudinal_optical_phonon_meV": 91}, "masses_of_one_band_and_valley_in_HSE06": {"electron": {"density_of_states": 0.2, "harmonic_mean": 0.2}, "hole": {"density_of_states": 1.4, "harmonic_mean": 0.51}}}, "notes_on_the_results": {"notes_with_values_in_HSE06_unless_they_name_another_method": ["In Fe_Ga–Ga_i(+2), Fe has left its site.", "In Fe_Ga–Ga_i(+1), Fe has left its site.", "In HSE06, DD-r²SCAN, HISS and r²SCAN the carrier changes its orbital on the defect between the minima. The curves keep to one orbital, so barriers beyond that change are less sure.", "In HSE06, DD-r²SCAN, HISS and r²SCAN a second electron changes its orbital between the two states, so a real capture probably passes through an excited state."]}, "run_times": ["HSE06 relaxation and search for lower electronic states in our DFT code, 3 runs (157 atoms): 37 to 54 s each on one H100.", "HSE06 in our DFT code: both charges' relaxations, the points of both curves, and the searches for lower electronic states (157 atoms): 405 s on one H100.", "HSE06 relaxation of the perfect supercell, and band edges in the primitive cell, in our DFT code (156 atoms): 19 s on one H200.", "DD-r²SCAN in our DFT code: both charges' relaxations, the points of both curves, and the searches for lower electronic states (157 atoms): 458 s on one H100.", "DD-r²SCAN relaxation of the perfect supercell, and band edges in the primitive cell, in our DFT code (156 atoms): 17 s on one H200.", "HISS in our DFT code: both charges' relaxations, the points of both curves, and the searches for lower electronic states (157 atoms): 406 s on one H100.", "HISS relaxation of the perfect supercell, and band edges in the primitive cell, in our DFT code (156 atoms): 28 s on one H200.", "r²SCAN in our DFT code: both charges' relaxations, the points of both curves, and the searches for lower electronic states (157 atoms): 2,750 s on 32 vCPUs (Intel Xeon 6975P-C).", "r²SCAN relaxation of the perfect supercell, and band edges in the primitive cell, in our DFT code (156 atoms): 12 s on one H200."]}